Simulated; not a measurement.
{"step": "Mo(acac)3* → Mo(acac)2* + acac*", "covered_by": "Zn*, 25 in the cell, or 14.3 a nm²", "abbreviations": {"acac": "acetylacetonate, C5H7O2"}, "face": "Mo(110)", "about": "Part of a network of reactions for the thermal atomic layer deposition of Mo on itself. The slab was cut from the crystal at rev-vdW-DF2's lattice (a = 3.149 Å), and is 6.7 Å thick, with its lowest 50% of atoms held. In rev-vdW-DF2's tests of this slab with Cl, CO and an adatom, a finer k-mesh than the energies' moved an energy of adsorption by up to 0.03 eV (1.5%), a wider cell (where the site was the same) by 0.02 eV (0.8%), and more held layers by 0.02 eV (0.9%), where the percentages are of those energies' mean size. ", "method": "Plane-wave PAW DFT in our DFT code. rev-vdW-DF2 made the structures and vibrations, from starts that learned potentials proposed, and r²SCAN+rVV10, optB88-vdW and RPBE are single points on those structures. optB88-vdW is close kin to rev-vdW-DF2, so their agreement shows little. RPBE has no dispersion, so it binds large fragments too weakly, to the slab and to each other. A star marks what is adsorbed. Energies are electronic, with no zero-point energy unless they say so. PET-MAD ran with D3 dispersion. The slab is Mo100, with its lowest 50 atoms held, in a cell of 1.75 nm² by 32.5 Å, with a dipole correction. Its k-mesh is 2×2 shifted for structures and 3×3 for energies, which are extrapolated from a Gaussian smearing of 0.2 eV. Each energy had a search for lower electronic states. rev-vdW-DF2's also tested for a magnet, and the other methods have spin only where it found one. In a bond or a structure the slab's atoms are marked (s) and the layer's (l), and z is from the slab's highest atom under the layer alone. Atoms count as bonded within 1.22 times the sum of their covalent radii plus 0.1 Å, and hollows of different stacking aren't told apart. Wavenumbers are with the slab held still, so by the reduced mass the stretch of a bond to one of its atoms is too low, by up to about half where that atom is much the lighter. The layer is held still too, so the stretch of a heavy atom's bond to one of its light atoms can be several times too low. The layer serves as the surface. Its atoms stay near their places in the lowest arrangement found in which all touch the slab, and none of the slab's moves by over about 1.8 Å. Each energy is taken against that layer alone. Whatever the equation names is added to the whole layer. Whether such a layer would form, or last at a process's temperature, isn't tested here. Each reactant and product is at its lowest found, in a cell of its own with the whole layer. But Mo(acac)3* was sought by landing the free molecule, so a lower form may lie behind a barrier. A path may pass through such a form, and the values still count from the given one.", "the_layer_alone_in_rev-vdW-DF2": {"copies_by_their_bonds": {"Zn to 4 Mo": 25}, "contacts_of_bonding_length_between_copies": {"Zn–Zn": 50}}, "search": "The learned potential PET-MAD began 64 scans, and refined the lowest.", "known_errors": ["Against 15 barriers of small molecules on Ru, Rh, Ir and NiAl, derived from measurements (three are those of functionals that match molecular beams, one of them RPBE), the mean absolute error was 0.41 eV (46% of the mean size) in rev-vdW-DF2, 0.50 (55%) in r²SCAN+rVV10, 0.35 (39%) in optB88-vdW and 0.16 (18%) in RPBE. On average rev-vdW-DF2 put the 7 from the gas 0.56 eV (77%) too low, the 5 splittings on the surface 0.29 eV (31%) too low and the 3 recombinations 0.28 eV (22%) too high. In rev-vdW-DF2, 29 differences between them of over 0.2 eV (0.87 on average) were 58% off, and 86% had the right sign. So rev-vdW-DF2 missed our pass mark (0.2 eV and 25%, with differences under 50% off and 85% right in sign). RPBE met it. Trends between faces are barely tested. No measured case had a halogen, a precursor or a large ligand, or was on Mo or a silicide.", "In all 26 whole reactions that were checked against tabulated enthalpies (of metal halides, carbonyls and RuO₄), all four methods put the way from the gaseous precursor to the film too far uphill, by a mean 1.6 to 1.9 eV a molecule (47% to 57% of the mean size). Their spread doesn't show this error, and how it's shared among the steps is unknown.", "That check is of clean faces. Among spectators only two values were checked, water's binding among O on Ru and CO's barrier to burning among O on Rh (with 0.44 of a layer, against the measured 0.5), and the mean absolute error was 0.18 eV (20% of the mean size) in rev-vdW-DF2, 0.33 (37%) in r²SCAN+rVV10, 0.18 (21%) in optB88-vdW and 0.27 (30%) in RPBE. These are too few for a pass.", "A lower arrangement may exist. A fragment that is no step's reactant has seldom had such a start.", "Of 161 random states and tops on covered faces, a search twice as long from another seed found one lower by over 0.1 eV for 29 (18%), by 1.12 eV at most, and only a higher one for 25. It found one for 1 of the 2 that had none.", "In 14 random cases with no spin in the narrower cells, VASP's r²SCAN+rVV10 gave the saddles' heights over their two ends within 0.008 eV of this program's on average (1.0% of their mean size), and 0.04 eV at worst."], "outcome": "Its barrier is unknown, which doesn't show that the step is slow. DFT converged no saddle on the lowest proposed path, and gave no sound estimate of its top.", "notes": ["Mo(acac)3* is bound differently on the clean face (Mo to 4 Mo; H to 1 Mo (×3); C to 2 Mo; O to 1 Mo (×5); C to 1 Mo (×5); C to 3 Mo (×2)), so the two faces' values are of unlike states.", "Mo(acac)3* is taken as it lands from the gas, with no full bond from its Mo to the slab. A form with one may be much lower, and may be the one in which it lands on another face."], "run_times": ["a search for a fragment's layers with the learned potential PET-MAD (137 atoms): 2,254 s on 16 vCPUs (AMD EPYC).", "anneals by molecular dynamics, and relaxations with a learned potential, and not DFT (125 atoms): 164 s on one shared H100.", "relaxations with a learned potential, and not DFT (125 atoms): 1 s on one shared H100.", "rev-vdW-DF2 relaxation of a slab in our DFT code (125 atoms): 340 s on 16 vCPUs (Intel Xeon).", "rev-vdW-DF2 single point on a slab in our DFT code, with a search for lower electronic states, 2 runs (125 atoms): 224 to 815 s each on 16 vCPUs (AMD EPYC, Intel Xeon).", "a search for a fragment's poses with the learned potential PET-MAD (168 atoms): 2,084 s on 16 vCPUs (Intel Xeon).", "a search for a step's saddles with the learned potential PET-MAD (168 atoms): 8,297 s on 16 vCPUs (Intel Xeon).", "a run of our DFT code that needed more memory, 3 runs (125 to 168 atoms): 362 to 736 s each on 16 vCPUs (AMD EPYC, Intel Xeon).", "rev-vdW-DF2 search for a saddle and its ends in our DFT code, with the learned potential PET-MAD choosing the steps (168 atoms): 37,167 s on 32 vCPUs (Intel Xeon).", "rev-vdW-DF2 single point on a slab in our DFT code, with a search for lower electronic states (125 atoms): 457 s on 32 vCPUs (AMD EPYC).", "r²SCAN+rVV10 single point on a slab in our DFT code, with a search for lower electronic states (125 atoms): 1,298 s on 16 vCPUs (Intel Xeon).", "optB88-vdW single point on a slab in our DFT code, with a search for lower electronic states (125 atoms): 257 s on 16 vCPUs (Intel Xeon).", "RPBE single point on a slab in our DFT code, with a search for lower electronic states (125 atoms): 243 s on 16 vCPUs (Intel Xeon).", "rev-vdW-DF2 relaxation of a held top in our DFT code, with the learned potential PET-MAD choosing the steps (168 atoms): 550 s on 32 vCPUs (Intel Xeon)."]}